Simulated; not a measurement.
{"formula": "La8FeCo2", "space_group": "C2/m", "property": "magnetic ground state among collinear orders", "method": {"name": "r²SCAN", "program": "dft", "known_error": "On metals of V to Ni other than oxides and halides in our tests, it told rightly whether a magnet has a net moment or is an antiferromagnet in 82 of 96, made strong magnets' net moments 14% too large on average, and gave moments to 13 of 22 that have no magnetic order. Its competing phases and elements may have used any of our builds. Put on one zero, their energies agreed within 0.13 meV per atom in nine of ten, but about one magnetic run in fifty ended in another state."}, "notes": ["The moments are spins alone, and a site's is that within a sphere whose radius is about 0.4 of its atom's shortest bond.", "A label such as La1 counts that element's sites, in the structure's order.", "r²SCAN puts the magnetic metals Cr, Fe and Co too low in energy beside many of their compounds, so one that has been made can seem unstable, most of all where that element is among its competing phases.", "Plain r²SCAN's moments in the antiferromagnetic metals that we tested were about right where the measured ones are large, but 1 to 2 μB too high where those are about 2 μB or less. Plain r²SCAN also gives moments, small or large, to many metals that have no magnetic order."], "caution": "Some of these results are doubtful; see the notes after them.", "values": {"magnetic_order": "antiferromagnetic", "kind_of_order_is_decided_in_this_method": true, "net_moment_μB_per_formula_unit": 0.0, "site_moments_μB": {"La1": [0.06, -0.06], "Fe": [0.28, -0.28], "Co": [0.18, -0.18]}, "list_of_orders": [{"order": "the ground state's order (spins opposed in all of the Co–Co pairs at 3.44 Å)", "energy_meV_per_magnetic_atom": -8.8}, {"order": "parallel spins (0.1 μB on Fe and 0.1 μB on Co)", "energy_meV_per_magnetic_atom": 0}, {"order": "no moments", "energy_meV_per_magnetic_atom": 21}]}, "structure": {"cell": {"a": 13.086, "b": 7.328, "c": 7.257, "beta": 90.38}, "sites": [["La", "4i", 0.2034, 0, 0.8815], ["La", "4i", 0.2815, 0, 0.4057], ["La", "8j", 0.0332, 0.2452, 0.2584], ["Fe", "2a", 0, 0, 0], ["Co", "4i", 0.1196, 0, 0.5554]], "relaxed_in": "r²SCAN", "starting_structure": "a calculated one from the Alexandria database"}, "ground_state": {"method": "r²SCAN", "program": "dft", "energy_above_hull_meV_per_atom": 178}, "notes_on_the_results": {"notes": ["By their coarse meshes of k-points, the list's energies can be several meV off.", "Spins are opposed in all of the Co–Co pairs at 3.23 Å and in none of the Co–Fe pairs at 3.60 Å.", "This is the lowest state found from 12 collinear starts. The list's distances and energies, per Fe or Co atom, are from rougher runs with fewer k-points, on the structure relaxed from parallel spins. With the two compared states relaxed and with the full k-points, this state lies 14.5 meV per Fe or Co atom below parallel spins."]}}